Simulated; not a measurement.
{"formula": "Na6CrH8", "space_group": "Fm-3m", "property": "magnetic ground state among collinear orders", "method": {"name": "r²SCAN", "program": "dft", "known_error": "On metals of V to Ni other than oxides and halides in our tests, it told rightly whether a magnet has a net moment or is an antiferromagnet in 82 of 96, made strong magnets' net moments 14% too large on average, and gave moments to 13 of 22 that have no magnetic order. Its competing phases and elements may have used any of our builds. Put on one zero, their energies agreed within 0.13 meV per atom in nine of ten, but about one magnetic run in fifty ended in another state."}, "notes": ["The moments are spins alone, and a site's is that within a sphere whose radius is about 0.4 of its atom's shortest bond.", "The polarisation is averaged over about 0.1 eV.", "In our tests r²SCAN made most magnetic metals' net moments too large, a few by over half. A weak moment can be several times too large, and even a large one may not be real.", "r²SCAN puts the magnetic metals Cr, Fe and Co too low in energy beside many of their compounds, so this crystal's energy above the hull may be too high."], "caution": "Some of these results are doubtful; see the notes after them.", "values": {"magnetic_order": "ferromagnetic", "kind_of_order_is_decided_in_this_method": true, "net_moment_μB_per_formula_unit": 4.0, "magnetisation_T": 0.23, "site_moments_μB": {"Cr": 2.46}, "spin_polarisation_at_fermi_level_percent": 75, "whole_band_gap_of_the_insulating_spin_eV": 3.97, "list_of_orders": [{"order": "parallel spins", "energy_meV_per_magnetic_atom": 0}, {"order": "spins opposed in 1/4 of the Cr–Cr pairs at 6.61 Å", "energy_meV_per_magnetic_atom": 31}, {"order": "spins opposed in half of the Cr–Cr pairs at 6.61 Å", "energy_meV_per_magnetic_atom": 50}, {"order": "spins opposed in 2/3 of the Cr–Cr pairs at 6.61 Å", "energy_meV_per_magnetic_atom": 76}]}, "structure": {"cell": {"a": 9.355}, "sites": [["Na", "24d", 0, 0.25, 0.25], ["Cr", "4a", 0, 0, 0], ["H", "8c", 0.25, 0.25, 0.25], ["H", "24e", 0.1925, 0, 0]], "relaxed_in": "r²SCAN", "starting_structure": "a calculated one, made by putting other elements into a structure from the Materials Project or the Crystallography Open Database and relaxing it with the learned potential PET-OMat"}, "ground_state": {"method": "r²SCAN", "program": "dft", "energy_above_hull_meV_per_atom": 45}, "notes_on_the_results": {"notes": ["By their coarse meshes of k-points, the list's energies can be several meV off.", "This is the lowest state found from five collinear starts. The list's distances and energies, per Cr, are from rougher runs with fewer k-points, on the structure relaxed from parallel spins. With the two compared states relaxed and with the full k-points, the best other state of short period (spins opposed in half of the pairs at 6.61 Å) lies 43 meV per Cr higher. An order that turns over less often, as with two layers up and two down, or unevenly, as with one spin in four, lies closer to parallel spins, at +28 meV per Cr with the full k-points, but isn't counted as the best other state. The list leaves out the state without moments, which lies at +1939.", "It is a half-metal, with its gap in the minority spin. The polarisation's average reaches an edge of that gap, so the polarisation isn't a half-metal's 100% in the other spin, and the crystal may only be near one.", "The ground state's bands, in r²SCAN, touch or overlap only slightly, and that functional can close a real gap."]}}